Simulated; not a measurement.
{"formula": "BiSe2", "space_group": "C2/m", "property": "point defect", "of": {"defect": "Se vacancy", "site": ["Se", "4i", 0.4181, 0, 0.0426]}, "method": {"name": "r²SCAN+rVV10 supercell at one k-point, searched from several starting structures in PBEsol, corrected for its size, and set against HSE06's band edges", "program": "VASP 6.6.1, with our DFT code for the band edges and the permittivity, and pydefect 0.10.1 for the correction", "known_error": "Seven anion vacancies' levels were 0.6 eV from measured ones on average; formation energies were 0.5 eV off for Schottky and Frenkel pairs, nearly all in halides, and a like calculation of neutral oxygen vacancies was 0.8 eV off."}, "notes": ["Charges from +2 to −2 were calculated, in a supercell of 48 atoms whose images lie 10.9 Å apart. There, at one mean-value k-point, away from Γ, VASP relaxed eight defect structures with PBEsol, and then, with r²SCAN+rVV10, the best at each charge that the defect held. A relaxation stops, often at its first step in the second functional, once it is predicted to gain under 4 meV more in the first or 8 meV in the second, and that gain is counted. One that runs out of steps may have up to 50 meV left. The size correction (after Kumagai and Oba) uses a static permittivity of 16 to 101 by axis, from our DFT code's perturbation theory with r²SCAN. That functional gives this crystal a direct gap of only 0.54 eV, so the permittivity is a rough one, from a coarse k-mesh that avoids the points of high symmetry. Of two sites it is on the one that is lowest at a charge of 0, by 0.54 eV in PBEsol. Its other charges were started only there, and on another site its levels may differ.", "The remaining notes are on the crystal's structure and ground state.", "A crystal with this formula and space group has been made, but this one began from another, predicted structure, and needn't have the same arrangement of atoms.", "The ground state's two gaps alone don't show whether spin–orbit coupling has inverted the bands.", "Without spin–orbit coupling, the gap in r²SCAN+rVV10 of a compound of Pb, Bi or Po can be far wider than the real one, as it is in PbTe and Bi₂Te₃.", "With spin–orbit coupling a gap in r²SCAN+rVV10 is usually too narrow, unless the bands are inverted, so it needn't be nearer the real one than the gap without."], "caution": "Some of these results are doubtful; see the notes after them.", "values": {"host_band_gap_eV": 0.79, "stable_charges": [0], "transition_levels": [], "formation_energy_with_fermi_level_at_valence_band_top_eV": {"0": 0.82}, "formation_energy_with_fermi_level_in_mid_gap_eV": 0.82, "growth_for_these_energies": {"favours_the_defect": "most", "chemical_potentials_from_elements_at_0_K_eV": {"Se": 0.0}, "in_equilibrium_with": ["the phases into which the crystal would decompose, in its place", "elemental Se"]}}, "structure": {"cell": {"a": 10.944, "b": 4.174, "c": 9.276, "beta": 127.7}, "sites": [["Bi", "4i", 0.0419, 0, 0.3251], ["Se", "4i", 0.3126, 0, 0.3795], ["Se", "4i", 0.4181, 0, 0.0426]], "relaxed_in": "r²SCAN+rVV10", "starting_structure": "a calculated one from the Alexandria database"}, "ground_state": {"method": "r²SCAN+rVV10", "program": "our DFT code", "energy_above_hull_meV_per_atom": 41, "magnetic_order": "none"}, "notes_on_the_results": {"notes": ["Aligned by the mean electrostatic potential, HSE06's valence-band top lies 0.18 eV below r²SCAN+rVV10's, and its conduction-band bottom 0.11 eV above r²SCAN+rVV10's, whose gap is 0.50 eV with the supercell's settings. These values leave out spin–orbit coupling, which narrows the ground state's gap by 0.36 eV. Unless it is said below, a deep level stays put while those edges move, so its depth changes by that edge's shift.", "The defect is neutral at every Fermi level, with no level in the gap.", "At a charge of 0, its nearest Se (at first 2.36 Å away) moves about 0.25 Å inwards.", "These energies put the crystal 41 meV per atom above its competing phases of other formulas, so it is taken as level with them, which narrows the chemical potentials' range or fixes them.", "The remaining notes are on the crystal's structure and ground state.", "Another structure of this formula, one from the Materials Project in space group C2/m too but with its atoms arranged differently, lies 26 meV per atom below the crystal."]}, "run_times": {"this_property": ["Our DFT code, r²SCAN single point, 2 runs (6 atoms): 7 s (72 k-points) and 15 s (240 k-points) on 4 vCPUs (AMD EPYC).", "Our DFT code, r²SCAN single point with band energies (6 atoms, 160 k-points, bands at 226 k-points): 12 s on 16 vCPUs (AMD EPYC).", "Our DFT code, r²SCAN single point with band energies, 2 runs (6 atoms, 160 k-points): 14 s (bands at 60 k-points) and 18 s (bands at 101 k-points) on 4 vCPUs (AMD EPYC).", "Our DFT code, HSE06 single point with band energies (6 atoms, 108 k-points, bands at 9 k-points): 2.4 min on 16 vCPUs (Intel Xeon).", "Our DFT code, r²SCAN single point with band energies (6 atoms, 135 k-points, bands at 4 k-points): 14 s on 4 vCPUs (Intel Xeon).", "Our DFT code, r²SCAN DFPT permittivity and Born charges with their ground state (6 atoms, 60 k-points): 2.0 min on 16 vCPUs (Intel Xeon).", "Our DFT code, r²SCAN DFPT Γ-point phonons with their ground state (6 atoms, 60 k-points): 3.4 min on 16 vCPUs (Intel Xeon).", "pydefect, finite-size charge corrections, 6 runs: 2 to 3 s each on 4 vCPUs (AMD EPYC), summing to 15 s.", "Its runs, timed or not, include those on the perfect crystal, and any on an element, but not those behind its hull of competing phases."]}}